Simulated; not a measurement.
{"formula": "SnSbF5", "space_group": "Cc", "property": "phonon spectrum", "method": {"name": "harmonic phonons by finite displacements in r²SCAN", "program": "The DFT code for the forces and phonopy 4.13 for the dynamical matrices, with our own scripts for the force constants, their interpolation and the sums", "known_error": "In our tests of r²SCAN on insulators without moments, the highest optical frequency at Γ, without any longitudinal shift, was typically 1.3% from the measured one (91 crystals) and the entropy at 298 K 1.2% (62), with nine in ten within about 6 and 4%, but one soft polar mode was 30% too low. Those tests had phonopy's usual interpolation, and not this one, which hasn't been tested against measurement. It's least sure for the softest sound waves, which it can make too stiff or too soft, and so for the displacements, above all in layers, chains or molecules."}, "notes": ["The force constants are from frozen waves at 6 distinct wavevectors, on a superlattice that is at least 10 Å across. One further wave was calculated apart, and the interpolation doesn't use it.", "The LO–TO splitting is from Born charges and ε∞ found by perturbation theory with r²SCAN.", "The optical frequencies at Γ are without the shift of the longitudinal modes.", "The sums over the modes are given whether or not the crystal survives to each temperature, and leave out anharmonicity and thermal expansion.", "An instability between the calculated wavevectors could be missed, as could a weak one to a uniform strain.", "The Debye temperature is that of a Debye spectrum with the same mean frequency, and can lie far from the usual one, which rests on the sound waves.", "Wavevectors q are in the reciprocal axes of the conventional cell.", "The values leave out spin–orbit coupling.", "The remaining notes are on the crystal's structure and ground state.", "The gap of a halide in r²SCAN is typically 25 to 35% too narrow, by our tests."], "caution": "Some of these results are doubtful; see the notes after them.", "structure": {"cell": {"a": 7.699, "b": 6.917, "c": 9.104, "beta": 101.02}, "sites": [["Sn", "4a", 0, 0.0091, 0], ["Sb", "4a", -0.0103, 0.5242, 0.7882], ["F", "4a", 0.0809, 0.2272, 0.8633], ["F", "4a", -0.0393, 0.2125, 0.1642], ["F", "4a", 0.1152, 0.4486, 0.6352], ["F", "4a", 0.2395, 0.6439, 0.8765], ["F", "4a", 0.2755, 0.0657, 0.1148]], "relaxed_in": "r²SCAN", "starting_structure": "a calculated one from the Alexandria database"}, "values": {"has_imaginary_modes": false, "highest_frequency_cm-1": 615, "optical_frequencies_at_gamma_cm-1": [24, 44, 60, 61, 72, 83, 89, 98, 101, 112, 121, 125, 130, 137, 143, 152, 180, 188, 192, 193, 213, 215, 222, 228, 240, 243, 250, 274, 282, 305, 310, 327, 355, 360, 400, 443, 445, 580, 611], "highest_longitudinal_frequency_at_gamma_cm-1": 615, "frequencies_at_zone_boundary_cm-1": {"q = (1/2, 1/2, 0)": [25, 32, 35, 40, 44, 56, 77, 80, 87, 93, 98, 107, 110, 124, 126, 132, 141, 150, 158, 168, 182, 196, 206, 212, 217, 220, 224, 241, 255, 257, 274, 292, 306, 316, 332, 355, 378, 423, 442, 488, 584, 603], "q = (1/2, 1/2, 1/2)": [26, 36, 42, 47, 50, 56, 72, 77, 84, 94, 96, 108, 110, 125, 127, 139, 140, 155, 161, 168, 180, 195, 201, 214, 218, 220, 231, 241, 254, 259, 272, 291, 307, 318, 333, 348, 360, 420, 453, 478, 593, 599], "q = (0, 0, 1/2)": [26, 26, 31, 31, 49, 49, 63, 63, 91, 91, 97, 97, 117, 117, 133, 133, 146, 146, 172, 172, 185, 185, 212, 212, 228, 228, 242, 242, 252, 252, 286, 286, 309, 309, 355, 355, 401, 401, 451, 451, 610, 610], "q = (1, 0, 1/2)": [38, 38, 44, 44, 64, 64, 75, 75, 82, 82, 106, 106, 121, 121, 136, 136, 154, 154, 162, 162, 185, 185, 201, 201, 218, 218, 237, 237, 254, 254, 290, 290, 308, 308, 338, 338, 416, 416, 439, 439, 594, 594], "q = (1, 0, 0)": [39, 40, 43, 51, 53, 57, 64, 67, 88, 90, 97, 116, 116, 124, 127, 141, 146, 155, 160, 170, 177, 197, 199, 207, 212, 223, 235, 237, 245, 257, 283, 294, 309, 309, 324, 356, 391, 432, 439, 442, 584, 603]}, "dispersion_cm-1": {"(ζ, 0, 0)": {"ζ = 0": [0, 0, 0, 24, 44, 60, 63, 72, 87, 98, 101, 107, 113, 125, 130, 137, 143, 152, 177, 180, 188, 192, 205, 213, 222, 228, 240, 243, 243, 268, 282, 285, 310, 327, 355, 360, 400, 433, 443, 454, 590, 611], "ζ = 1/2*": [18, 19, 33, 41, 53, 57, 78, 80, 89, 94, 99, 108, 120, 123, 128, 131, 143, 150, 164, 167, 187, 192, 205, 208, 217, 220, 232, 242, 250, 257, 288, 288, 309, 322, 335, 337, 397, 436, 451, 452, 587, 605], "ζ = 1": [39, 40, 43, 51, 53, 57, 64, 67, 88, 90, 97, 116, 116, 124, 127, 141, 146, 155, 160, 170, 177, 197, 199, 207, 212, 223, 235, 237, 245, 257, 283, 294, 309, 309, 324, 356, 391, 432, 439, 442, 584, 603]}, "(0, ζ, 0)": {"ζ = 0": [0, 0, 0, 24, 44, 60, 61, 73, 83, 89, 99, 101, 112, 121, 126, 130, 137, 146, 152, 185, 188, 192, 193, 215, 218, 223, 240, 243, 250, 274, 281, 289, 305, 327, 348, 355, 360, 421, 445, 510, 580, 612], "ζ = 1/2*": [21, 30, 34, 42, 49, 58, 72, 75, 84, 89, 101, 109, 115, 121, 128, 130, 138, 151, 165, 174, 184, 190, 205, 211, 214, 224, 236, 243, 256, 257, 280, 292, 311, 316, 334, 351, 361, 412, 445, 494, 583, 604], "ζ = 1": [39, 40, 43, 51, 53, 57, 64, 67, 88, 90, 97, 116, 116, 124, 127, 141, 146, 155, 160, 170, 177, 197, 199, 207, 212, 223, 235, 237, 245, 257, 283, 294, 309, 309, 324, 356, 391, 432, 439, 442, 584, 603]}, "(0, 0, ζ)": {"ζ = 0": [0, 0, 0, 24, 45, 60, 63, 72, 88, 98, 101, 101, 113, 125, 130, 136, 143, 146, 152, 180, 188, 192, 213, 215, 222, 228, 240, 241, 243, 265, 282, 290, 306, 310, 355, 356, 400, 402, 443, 459, 608, 611], "ζ = 1/4*": [16, 16, 26, 27, 42, 58, 63, 68, 89, 92, 99, 102, 114, 122, 130, 136, 143, 146, 161, 178, 186, 190, 212, 214, 223, 234, 237, 242, 246, 262, 283, 289, 307, 310, 355, 356, 400, 402, 445, 457, 608, 611], "ζ = 1/2": [26, 26, 31, 31, 49, 49, 63, 63, 91, 91, 97, 97, 117, 117, 133, 133, 146, 146, 172, 172, 185, 185, 212, 212, 228, 228, 242, 242, 252, 252, 286, 286, 309, 309, 355, 355, 401, 401, 451, 451, 610, 610]}}, "density_of_states": {"bin_width_cm-1": 40, "percent_of_modes": [7, 11, 12, 12, 10, 12, 8, 8, 5, 2, 3, 4, 1, 0, 3, 2]}, "mean_frequency_cm-1": 212, "mean_frequency_by_element_cm-1": {"Sn": 119, "Sb": 154, "F": 242}, "debye_temperature_of_the_mean_frequency_K": 406, "widest_gap_cm-1": 70, "branch_groups": [{"branches": 32, "range_cm-1": [0, 294], "kinetic_energy_percent": {"F": 65, "Sn": 18, "Sb": 17}}, {"branches": 8, "range_cm-1": [305, 510], "kinetic_energy_percent": {"F": 93}}, {"branches": 2, "range_cm-1": [580, 615], "kinetic_energy_percent": {"F": 86, "Sb": 13}}], "zero_point_energy_meV_per_atom": 39.4, "vibrational_free_energy_meV_per_atom": {"50 K": 38, "100 K": 34, "200 K": 15, "298 K": -15, "600 K": -145, "1000 K": -376}, "vibrational_entropy_J_per_K_mol_atoms": {"50 K": 5.2, "100 K": 12.4, "200 K": 24.2, "298 K": 32.7, "600 K": 49.0, "1000 K": 61.5}, "isochoric_heat_capacity_J_per_K_mol_atoms": {"50 K": 7.3, "100 K": 13.8, "200 K": 20.0, "298 K": 22.3, "600 K": 24.2, "1000 K": 24.7}, "isochoric_specific_heat_at_298_K_J_per_g_K": 0.465, "mean_on_site_force_constant_N_per_m": {"Sn": 156, "Sb": 294, "F": 89}, "rms_displacement_along_one_axis_at_298_K_Å": null, "rms_displacement_along_one_axis_at_0_K_Å": null, "rms_displacement_by_axis_at_298_K_Å": null}, "ground_state": {"method": "r²SCAN", "program": "dft", "energy_above_hull_meV_per_atom": 33, "magnetic_order": "none"}, "notes_on_the_results": {"notes": ["For the interpolation, each force constant, apart from the dipoles' part, which is summed by Ewald's method, is shared among its pair's periodic images, with weights that fall as the seventh power of their distance, and the shares are then adjusted to meet Born and Huang's conditions of rotational invariance and zero stress. That leaves the modes at the superlattice's own wavevectors as they were calculated.", "Calculated apart, the lowest mode is 19 cm⁻¹ at q = (0, 2/5, 0), where the interpolation gives 20.", "No mode is imaginary at the wavevectors that were calculated. Between them the interpolation dips to 14i cm⁻¹ in a few modes, which is probably its own error.", "The zone's boundary is listed only where a wave doubles the cell. The softest mode there has 39% of its kinetic energy on F, 30% on Sn and 30% on Sb. F moves furthest.", "The displacements are unsettled and may be far off, and the sums at 50 to 200 K are less sure than the rest, since they rest on the longest waves, which the interpolation makes too soft.", "The dispersion's lines are in the reciprocal axes of the conventional cell, and run from Γ up to the wave that doubles the primitive cell. A point with * is interpolated, which is least sure for the lowest branches, and can make a real mode imaginary, or an imaginary one real. At ζ = 0 the longitudinal modes have their shift for that direction. Here the interpolation may well make the lowest modes too soft.", "The remaining notes are on the crystal's structure and ground state.", "The crystal's relaxation moved far from the starting structure.", "The crystal lies 33 meV per atom above another structure of this formula, one built by analogy with a form of BaSbF₅, in space group Pbcm."]}, "run_times": {"this_property": ["r²SCAN single point, 44 runs (14 atoms): from 13 s to 23 s (both of those: 64 k-points) on 4 vCPUs (Intel Xeon), summing to 14 min.", "r²SCAN single point, 169 runs: from 6 s (28 atoms, 32 k-points) to 57 s (70 atoms, 10 k-points) on 16 vCPUs, summing to 46 min.", "r²SCAN DFPT permittivity and Born charges with their ground state (14 atoms, 48 k-points, further k-points of its own for the field's response): 9 s on 16 vCPUs (AMD EPYC).", "phonopy, phonon spectrum and thermal properties from given force constants (14 atoms): 5 s on 4 vCPUs (AMD EPYC).", "phonopy, phonon spectrum and thermal properties from given force constants (14 atoms): 29 s on 1 vCPU (Intel Xeon).", "phonopy, phonon density of states from given force constants (14 atoms): 8 s on 1 vCPU (Intel Xeon).", "phonopy, phonon dispersion from given force constants (14 atoms): 1 s on 1 vCPU (Intel Xeon).", "Together these used 13 vCPU-hours."]}}